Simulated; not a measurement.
{"formula": "La4Y15Sc", "space_group": "P4/mmm", "property": "relaxed structure and formation energy", "method": {"name": "r²SCAN", "program": "dft", "known_error": "On alloys and other crystals with few anions or none in our tests, it missed measured formation enthalpies by 0.05 eV per atom and volumes by 1.5% on average. Its competing phases and elements may have used any of our builds. Put on one zero, their energies agreed within 0.13 meV per atom in nine of ten, but about one magnetic run in fifty ended in another state."}, "notes": ["A learned potential took the relaxation's first steps, and DFT finished it. No distortion of lower symmetry was looked for, except any that an order of spins or orbitals brings, so the crystal may be unstable against one.", "The hull is built from a list of measured and predicted phases of these elements, in the same method. Most of those were relaxed by a learned potential and then loosely by DFT, which in a few left the potential's cell as it was.", "In our tests the cohesive energies of 22 transition metals missed by 0.4 eV per atom on average, and a compound carries its elements' errors in proportion.", "The states at the Fermi level are averaged over about 0.1 eV.", "A label such as La1 counts that element's sites, in the structure's order.", "The formation energy is relative to double hcp La, hcp Y (ferromagnetic in r²SCAN, unlike the real metal; the moments lower that metal by about 40 meV per Y atom) and hcp Sc (ferromagnetic in r²SCAN, unlike the real metal; the moments lower that metal by about 40 meV per Sc atom).", "Our list of phases has no other structure of this formula, so none was compared.", "r²SCAN can give a metal moments that are too large, or that the real one lacks, and can choose the wrong order."], "caution": "Some of these results are doubtful; see the notes after them.", "values": {"formation_energy_eV_per_atom": 0.036, "energy_above_hull_meV_per_atom": 36, "cohesive_energy_eV_per_atom": 4.04, "band_gap_eV": 0.0, "states_at_fermi_level_per_eV_per_atom": 0.74, "unenhanced_sommerfeld_coefficient_mJ_per_K2_per_mol_of_atoms": 1.75, "density_g_per_cm3": 4.71, "volume_Å3_per_atom": 34.09, "magnetic_order": "antiferromagnetic", "kind_of_order_is_decided_in_this_method": true, "net_moment_μB_per_formula_unit": 0.0, "dimensions_of_bonding": 3, "is_polar": false, "nearest_neighbours_Å": {"Y–Sc": 3.55, "Y–Y": 3.55, "La–Y": 3.61}, "neighbours": {"La1 and La2": "12 Y at 3.61 to 3.69 Å [cuboctahedron]", "Y1": "8 Y at 3.55 Å and 4 Sc at 3.61 Å [cuboctahedron]", "Y2 and Y6": "8 Y at 3.61 to 3.69 Å and 4 La at 3.68 to 3.69 Å [cuboctahedron]", "Y3 and Y4": "4 La at 3.61 Å and 8 Y at 3.67 to 3.69 Å [cuboctahedron]", "Y5": "8 Y (2 at 3.55, 4 at 3.61 and 2 at 3.67 Å), 2 Sc at 3.55 Å and 2 La at 3.68 Å [cuboctahedron]", "Sc": "12 Y (8 at 3.55 and 4 at 3.61 Å) [cuboctahedron]"}, "lowest_mixture_of_other_formulas": [{"formula": "Y", "share_of_atoms": 0.75}, {"formula": "La", "share_of_atoms": 0.2}, {"formula": "Sc", "share_of_atoms": 0.05}], "energy_above_that_mixture_meV_per_atom": 36}, "structure": {"cell": {"a": 5.105, "c": 26.16}, "sites": [["La", "2g", 0, 0, 0.1956], ["La", "2g", 0, 0, 0.3985], ["Y", "1c", 0.5, 0.5, 0], ["Y", "2e", 0, 0.5, 0.5], ["Y", "2h", 0.5, 0.5, 0.1947], ["Y", "2h", 0.5, 0.5, 0.3983], ["Y", "4i", 0, 0.5, 0.094], ["Y", "4i", 0, 0.5, 0.2968], ["Sc", "1a", 0, 0, 0]], "relaxed_in": "r²SCAN", "before_relaxation": {"source": "a calculated one from the Alexandria database", "space_group": "P4/mmm", "cell": {"a": 5.097, "c": 25.317}, "sites": [["La", "2g", 0, 0, 0.1974], ["La", "2g", 0, 0, 0.3984], ["Y", "1c", 0.5, 0.5, 0], ["Y", "2e", 0, 0.5, 0.5], ["Y", "2h", 0.5, 0.5, 0.1955], ["Y", "2h", 0.5, 0.5, 0.3988], ["Y", "4i", 0, 0.5, 0.094], ["Y", "4i", 0, 0.5, 0.2971], ["Sc", "1a", 0, 0, 0]]}}, "notes_on_the_results": {"notes": ["In its magnetic order, a distortion shifts atoms by up to 0.05 Å, which is averaged out in the structure that is given."]}, "run_times": {"relaxation_and_ground_state": ["The learned potential PET-MAD, first guess at the structure, which DFT may not use (20 atoms): 11 s on 4 vCPUs (Intel Xeon).", "r²SCAN single point, 2 runs (20 atoms): 16 s (50 k-points, light settings) and 60 s (25 k-points, spin-polarised) on 4 vCPUs (AMD EPYC).", "r²SCAN single point, 23 runs (spin-polarised): from 14 s (20 atoms, 50 k-points, light settings) to 4.6 min (40 atoms, 50 k-points, light settings) on 16 vCPUs, summing to 38 min.", "r²SCAN relaxation, 4 runs (spin-polarised): from 93 s (20 atoms, 50 k-points, 8 steps) to 10 min (40 atoms, 160 k-points, 2 steps) on 16 vCPUs (AMD EPYC), summing to 20 min.", "r²SCAN single point with band energies (40 atoms, 160 k-points, bands at 58 k-points, spin-polarised): 10 min on 16 vCPUs (AMD EPYC).", "Together these used 18 vCPU-hours."]}}